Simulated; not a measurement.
{"material": "amorphous SiO₂/largely crystalline HfO₂ with an oxide layer of 50% Sm and 50% Ti", "family": "dipole layers between amorphous silica and largely crystalline hafnia", "design": {"dopant": "Ti", "codopant": "Sm", "share": 50}, "added_cations_1e14_per_cm2": {"Sm": 3.63, "Ti": 3.63}, "method": "Learned potentials made this structure. NEP89 quenched the two films, and PET-MAD relaxed them, and then, with every mass set to 25 u, melted the middle of the stack at 5000 K, held it at 3200 K for 4.5 ps, cooled it to 1400 K in 9 ps and then to 100 K, and relaxed it. r²SCAN in our DFT code at 500 eV (PAW, Γ point, dipole correction) then relaxed it for up to 12 steps, towards 0.12 eV/Å. Atoms tagged 0 stayed where the potentials put them, and those tagged 2 moved as one body. The undoped stacks' and crystalline oxides' values were calculated beforehand in our DFT code, with the same PAW files. A threshold shift is the vacuum step of a blank, which is the same stack with a layer of HfO₂, less this stack's. The learned potential is poor for open 4f shells, so it melted Y in place of Sm, and only the DFT relaxation tells the two apart. There Sm is trivalent, with its 4f electrons held in the core, so their levels are left out of the gap.", "check_against_measurements": "This method missed its check: for six elements, differences between mean shifts were 0.32 V off, where 0.25 was allowed and predicting no change gives 0.44. That supports a large change's direction, and not its size. The other quantities are unchecked. No measured shift was compared for Sm. Measured with Ti alone, in other stacks: about +0.25 V for 1 nm of its oxide (Maeng et al., Applied Physics Letters 96, 082905, 2010).", "limits": "There is no silicon channel, gate metal or fixed charge, and the layer was put at the interface by hand. The potentials have no explicit long-range electrostatics. PET-MAD's energies favour large dipoles more than r²SCAN's do, so it probably exaggerates differences between layers. The slab's free faces can set its gap. The melt's height is fixed by an assumed volume for each oxide, which the added thickness mostly repeats.", "note": "This is one small glass. Its step scatters from glass to glass by 0.6 to 1.2 V, depending on the layer, so only the mean of many is a prediction. A state's shares are as our DFT code divides it among the atoms, and another division would give other shares.", "caution": "Some of these results are doubtful; see the notes after them.", "zero_of_the_shifts": "The blank only adds HfO₂ to HfO₂, which should shift nothing, yet its vacuum step lies 0.26 ± 0.05 V from that of the stack with no layer, for an unknown cause. So the zero of these shifts is unsure by about that much, and those from the blank were mostly more negative than the measured ones. This layer's mean shift is negative from the blank and positive from the stack with no layer, so the calculation doesn't show which way it moves a threshold.", "threshold_shift_of_all_cells_V": {"mean": -0.202, "standard_error": 0.065, "cells": 126, "mean_from_the_stack_with_no_layer": 0.062}, "r2SCAN": {"vacuum_step_hafnia_less_silica_eV": -1.181, "slab_gap_eV": 3.191, "highest_filled_state_shares": {"Si": 0.0, "O": 0.95, "Hf": 0.04, "Ti": 0.0, "Sm": 0.01}, "lowest_empty_state_shares": {"Si": 0.0, "O": 0.19, "Hf": 0.03, "Ti": 0.78, "Sm": 0.0}, "threshold_shift_V": -0.652, "largest_force_left_eV_per_angstrom": 0.106, "dopants": {"Sm": {"effective_coordination_number": 5.74, "oxygen_bond_angstrom": 2.318, "share_of_its_oxygens_on_Si": 0.22, "share_of_its_oxygens_on_Hf": 0.7}, "Ti": {"effective_coordination_number": 4.68, "oxygen_bond_angstrom": 1.91, "share_of_its_oxygens_on_Si": 0.18, "share_of_its_oxygens_on_Hf": 0.65}}, "Si_O_Si_bridges": 43, "oxygens_on_one_Si": 10, "O_O_bonds": 0}, "structure_from_the_learned_potentials": {"cell_angstrom": [10.5, 10.5, 29.0], "elements": "Si O O O O Si O Si O O O O O O O O Si O O O O Si Si O Si Si Si Si O O O O O O O O O Si O O O Si Si O O O Si O Si Si Si Si O O Si O O O O O O O Si Si O O Si Si O Si O O Hf O O O Hf O O Hf O Hf Hf Hf O O O Hf Hf Hf O O O O O O O O O O O Hf O Hf Hf O O O Hf Hf O Hf O Hf O O O O O Hf Hf O O O O O Hf O O O O Hf Hf O Hf O O O O O O O Hf Hf O O O O Ti Sm O Ti Sm O O Sm O O Ti O O O O O Sm Ti", "tags": "1111100110011010000000000111011101111111110010011001101101101011000000012121111111212112121212121221222211211111112122222122211122122111222212221111111111111111111111", "positions_angstrom": [[0.548, 9.964, 11.452], [5.325, 10.47, 12.624], [6.178, 1.382, 15.438], [6.089, 6.46, 11.95], [4.089, 0.2, 10.292], [8.188, 0.898, 6.782], [1.486, 5.811, 5.134], [4.625, 1.01, 11.598], [1.596, 6.787, 12.285], [5.612, 6.841, 7.13], [10.018, 4.666, 8.393], [8.083, 1.988, 10.555], [1.752, 4.213, 12.12], [2.063, 1.444, 7.754], [8.688, 9.159, 10.299], [3.98, 1.221, 5.805], [5.26, 0.381, 6.376], [0.76, 6.857, 7.449], [5.217, 0.581, 7.976], [10.128, 4.132, 5.886], [8.543, 2.496, 7.109], [6.962, 6.324, 7.929], [1.515, 7.2, 6.043], [6.756, 0.891, 5.97], [4.861, 9.972, 9.084], [2.083, 5.606, 11.338], [9.68, 1.958, 10.771], [7.268, 2.42, 14.791], [9.312, 0.175, 5.808], [5.619, 2.219, 11.233], [10.287, 8.629, 12.026], [3.719, 5.693, 11.317], [3.102, 7.544, 6.256], [1.73, 10.116, 12.604], [0.714, 2.634, 19.743], [3.336, 1.676, 12.304], [6.23, 9.384, 9.705], [0.557, 3.531, 12.96], [1.27, 10.177, 10.001], [10.462, 1.773, 9.333], [6.684, 5.675, 9.406], [7.108, 2.681, 11.667], [1.259, 4.335, 5.847], [4.125, 8.691, 8.391], [1.532, 5.641, 9.778], [7.865, 5.227, 7.063], [2.407, 1.551, 6.123], [7.619, 8.663, 12.764], [8.721, 8.245, 11.65], [0.943, 5.465, 8.27], [9.067, 4.085, 7.142], [7.693, 9.166, 9.052], [7.314, 4.264, 11.521], [0.387, 9.993, 7.673], [2.278, 1.032, 13.322], [7.429, 2.182, 13.174], [1.448, 0.438, 5.427], [10.035, 0.676, 11.684], [8.502, 6.684, 11.2], [7.754, 7.709, 8.362], [10.01, 3.215, 11.733], [8.077, 10.421, 8.128], [7.167, 5.759, 10.972], [4.598, 6.247, 12.561], [0.643, 8.482, 5.49], [5.111, 9.277, 6.051], [0.287, 9.986, 6.05], [4.492, 8.036, 6.934], [2.027, 2.975, 5.39], [0.948, 0.635, 8.674], [1.867, 4.512, 7.35], [0.953, 8.199, 18.059], [8.407, 9.719, 22.328], [0.833, 9.65, 20.066], [4.526, 9.712, 23.814], [8.639, 2.814, 20.189], [4.7, 1.216, 19.688], [0.41, 8.817, 15.258], [0.946, 6.247, 16.446], [10.251, 4.61, 16.218], [4.302, 7.847, 12.933], [10.136, 7.944, 19.806], [0.572, 0.957, 23.425], [4.299, 1.1, 16.005], [7.292, 0.97, 22.045], [0.783, 4.543, 18.176], [8.864, 9.562, 16.495], [5.823, 0.965, 23.438], [9.934, 4.503, 19.739], [3.164, 6.203, 22.334], [8.91, 7.823, 18.223], [1.717, 9.705, 23.852], [8.754, 6.147, 20.205], [4.526, 6.206, 23.816], [6.032, 5.952, 19.588], [1.718, 6.202, 23.853], [3.834, 2.979, 15.653], [6.971, 6.218, 23.866], [1.721, 2.704, 23.852], [3.413, 6.078, 20.161], [4.576, 4.462, 21.85], [0.574, 7.955, 23.429], [4.572, 0.96, 21.853], [0.573, 4.455, 23.428], [5.012, 4.576, 15.691], [8.77, 4.259, 17.971], [4.529, 2.714, 23.807], [3.593, 9.864, 17.046], [7.42, 2.644, 18.54], [2.056, 6.211, 18.343], [5.466, 6.41, 16.535], [7.803, 9.704, 18.161], [1.273, 0.619, 18.042], [2.0, 2.804, 18.14], [9.819, 0.969, 21.841], [6.053, 3.994, 17.736], [9.823, 7.964, 21.845], [4.576, 7.954, 21.856], [9.776, 9.718, 23.799], [5.823, 4.465, 23.44], [8.409, 6.218, 22.334], [3.248, 7.516, 15.465], [7.294, 7.966, 22.048], [6.972, 2.716, 23.86], [6.969, 9.716, 23.858], [8.972, 6.327, 16.093], [4.736, 4.455, 19.578], [8.67, 9.711, 20.085], [2.045, 0.955, 22.037], [9.778, 6.213, 23.807], [3.382, 2.737, 20.175], [8.407, 2.719, 22.33], [3.162, 9.706, 22.335], [0.804, 2.752, 16.514], [10.284, 0.855, 19.763], [3.593, 9.867, 19.917], [9.821, 4.467, 21.844], [2.05, 7.954, 22.044], [7.294, 4.472, 22.05], [2.046, 4.454, 22.039], [2.88, 0.454, 14.687], [9.78, 2.715, 23.801], [5.825, 7.962, 23.443], [3.162, 2.706, 22.33], [5.555, 9.056, 15.101], [4.526, 5.367, 13.9], [9.013, 1.106, 18.169], [0.77, 6.274, 19.9], [4.527, 8.074, 16.437], [10.201, 0.814, 16.143], [6.717, 3.932, 15.013], [10.086, 7.802, 16.498], [4.92, 7.777, 19.723], [6.258, 8.438, 18.096], [3.437, 7.734, 18.145], [7.334, 6.158, 17.807], [1.065, 2.064, 13.572], [8.678, 2.255, 15.566], [2.335, 9.553, 18.419], [5.976, 2.8, 19.996], [3.32, 4.555, 18.018], [3.812, 1.715, 17.937], [6.398, 0.759, 18.523], [10.491, 4.349, 14.224], [1.96, 8.124, 13.848], [5.837, 8.903, 13.339]]}, "structure_after_r2SCAN": {"cell_angstrom": [10.5, 10.5, 29.0], "elements": "Si O O O O Si O Si O O O O O O O O Si O O O O Si Si O Si Si Si Si O O O O O O O O O Si O O O Si Si O O O Si O Si Si Si Si O O Si O O O O O O O Si Si O O Si Si O Si O O Hf O O O Hf O O Hf O Hf Hf Hf O O O Hf Hf Hf O O O O O O O O O O O Hf O Hf Hf O O O Hf Hf O Hf O Hf O O O O O Hf Hf O O O O O Hf O O O O Hf Hf O Hf O O O O O O O Hf Hf O O O O Ti Sm O Ti Sm O O Sm O O Ti O O O O O Sm Ti", "tags": "1111100110011010000000000111011101111111110010011001101101101011000000012121111111212112121212121221222211211111112122222122211122122111222212221111111111111111111111", "positions_angstrom": [[0.617, 10.002, 11.408], [5.498, 10.563, 12.46], [6.51, 1.518, 15.418], [6.209, 6.571, 11.873], [4.086, 0.231, 10.262], [8.188, 0.898, 6.782], [1.486, 5.811, 5.134], [4.714, 1.09, 11.489], [1.658, 6.652, 12.207], [5.612, 6.841, 7.13], [10.018, 4.666, 8.393], [8.14, 2.051, 10.449], [1.963, 4.093, 11.9], [2.063, 1.444, 7.754], [8.751, 9.164, 10.247], [3.98, 1.221, 5.805], [5.26, 0.381, 6.376], [0.76, 6.857, 7.449], [5.217, 0.581, 7.976], [10.128, 4.132, 5.886], [8.543, 2.496, 7.109], [6.962, 6.324, 7.929], [1.515, 7.2, 6.043], [6.756, 0.891, 5.97], [4.861, 9.972, 9.084], [2.224, 5.554, 11.224], [9.717, 1.973, 10.718], [7.463, 2.595, 14.622], [9.312, 0.175, 5.808], [5.676, 2.303, 11.064], [10.422, 8.623, 11.938], [3.847, 5.757, 11.148], [3.102, 7.544, 6.256], [1.83, 10.19, 12.5], [0.941, 2.784, 19.418], [3.465, 1.756, 12.25], [6.239, 9.386, 9.709], [0.726, 3.551, 12.782], [1.327, 10.193, 9.964], [10.478, 1.782, 9.286], [6.716, 5.667, 9.396], [7.159, 2.732, 11.552], [1.259, 4.335, 5.847], [4.125, 8.691, 8.391], [1.602, 5.65, 9.718], [7.865, 5.227, 7.063], [2.407, 1.551, 6.123], [7.788, 8.688, 12.7], [8.857, 8.237, 11.577], [0.943, 5.465, 8.27], [9.067, 4.085, 7.142], [7.703, 9.166, 9.045], [7.386, 4.315, 11.502], [0.387, 9.993, 7.673], [2.403, 1.075, 13.225], [7.498, 2.191, 13.03], [1.448, 0.438, 5.427], [10.057, 0.68, 11.632], [8.626, 6.683, 11.12], [7.754, 7.709, 8.362], [10.112, 3.239, 11.628], [8.077, 10.421, 8.128], [7.267, 5.796, 10.929], [4.688, 6.338, 12.406], [0.643, 8.482, 5.49], [5.111, 9.277, 6.051], [0.287, 9.986, 6.05], [4.492, 8.036, 6.934], [2.027, 2.975, 5.39], [0.948, 0.635, 8.674], [1.867, 4.512, 7.35], [1.205, 8.359, 17.732], [8.629, 9.868, 21.998], [1.068, 9.811, 19.747], [4.748, 9.862, 23.484], [8.878, 2.947, 19.861], [4.934, 1.364, 19.388], [0.609, 9.077, 15.035], [1.171, 6.41, 16.11], [10.492, 4.731, 15.941], [4.388, 7.946, 12.726], [10.39, 8.099, 19.489], [0.794, 1.107, 23.094], [4.568, 1.176, 15.76], [7.514, 1.12, 21.714], [1.078, 4.694, 17.877], [9.017, 9.698, 16.131], [6.046, 1.114, 23.108], [10.198, 4.651, 19.416], [3.386, 6.352, 22.003], [9.176, 8.009, 17.891], [1.939, 9.854, 23.522], [9.005, 6.302, 19.857], [4.748, 6.356, 23.485], [6.299, 6.032, 19.316], [1.941, 6.352, 23.522], [4.047, 2.996, 15.306], [7.194, 6.368, 23.536], [1.944, 2.853, 23.521], [3.646, 6.175, 19.806], [4.798, 4.612, 21.52], [0.797, 8.105, 23.099], [4.795, 1.11, 21.522], [0.796, 4.605, 23.098], [5.111, 4.665, 15.525], [9.054, 4.365, 17.652], [4.752, 2.864, 23.477], [3.883, 10.01, 16.838], [7.652, 2.754, 18.232], [2.308, 6.378, 17.978], [5.672, 6.53, 16.264], [8.044, 9.868, 17.819], [1.528, 0.79, 17.734], [2.255, 2.939, 17.825], [10.041, 1.119, 21.511], [6.285, 4.104, 17.434], [10.046, 8.113, 21.515], [4.799, 8.104, 21.526], [9.999, 9.868, 23.469], [6.045, 4.614, 23.11], [8.632, 6.368, 22.003], [3.484, 7.587, 15.326], [7.517, 8.116, 21.718], [7.194, 2.866, 23.53], [7.191, 9.866, 23.527], [9.228, 6.492, 15.738], [4.971, 4.586, 19.24], [8.904, 9.854, 19.764], [2.268, 1.105, 21.706], [10.0, 6.363, 23.476], [3.603, 2.906, 19.833], [8.63, 2.869, 21.999], [3.384, 9.856, 22.005], [1.082, 2.933, 16.205], [10.507, 1.014, 19.433], [3.8, 10.045, 19.649], [10.043, 4.616, 21.514], [2.272, 8.103, 21.713], [7.516, 4.621, 21.719], [2.268, 4.604, 21.708], [3.005, 0.504, 14.578], [10.002, 2.864, 23.471], [6.047, 8.112, 23.112], [3.384, 2.856, 22.0], [5.715, 9.226, 14.846], [4.561, 5.475, 13.742], [9.235, 1.239, 17.834], [1.019, 6.44, 19.551], [4.792, 8.204, 16.22], [10.491, 0.948, 15.718], [6.811, 4.076, 14.749], [10.264, 7.982, 16.206], [5.243, 7.935, 19.419], [6.518, 8.592, 17.674], [3.672, 7.908, 17.897], [7.6, 6.265, 17.462], [1.148, 2.074, 13.458], [8.936, 2.565, 15.289], [2.564, 9.706, 18.149], [6.211, 2.94, 19.691], [3.62, 4.726, 17.558], [4.085, 1.879, 17.632], [6.63, 0.863, 18.301], [10.723, 4.485, 13.969], [2.116, 8.102, 13.711], [5.977, 8.956, 13.115]]}, "notes_on_the_results": {"known_limit": "Where our DFT code holds a lanthanide's 4f shell in the core, it uses pslibrary's PAW files with an added f projector. That projector was set by agreement with VASP, so a repeat in VASP isn't wholly independent. "}, "run_times": ["melt and quench of 2 cells with the learned potential PET-MAD, 64 runs (166 atoms): 2,433 to 7,972 s each on 4 vCPUs (AMD EPYC, Intel Xeon).", "r²SCAN relaxation in our DFT code, 128 runs (166 atoms): 126 to 1,040 s each on 16 vCPUs (AMD EPYC, Intel Xeon).", "HSE06 single point in our DFT code, 4 runs (166 atoms): 474 to 921 s each on 16 vCPUs (AMD EPYC)."]}